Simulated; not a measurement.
{"formula": "LaCu2Ge2", "space_group": "I4/mmm", "property": "surface energy and work function", "of": {"face": "(1 0 1)", "terminations": ["Cu, with Ge at 0.48 Å beneath it as cut", "La, with Cu at 0.97 Å beneath it as cut"]}, "method": {"name": "r²SCAN on a slab", "program": "dft", "known_error": "In our r²SCAN tests, work functions were 0.2 eV too low on average and up to 0.7 (37 faces of 16 crystals), and five elements' mean surface energies within 21% of measurement; compounds' are untested."}, "notes": ["The surface stress is rough: in our test on one face of a metal, it went from 0.8 to 1.9 N/m with the mesh and the thickness.", "The cut breaks 17.2 La–Cu (3.30 Å), 17.2 La–Ge (3.25 Å), 8.6 Cu–Cu (2.99 Å) and 8.6 Cu–Ge (2.46 Å) bonds per nm², for the two new faces together.", "The slab's two sides differ, so its energy and stress are their means, and any pair of numbers is in the order of the terminations.", "The slab is bare and stoichiometric. A learned potential (PET-OMat) chose its cut and starting positions, from which r²SCAN relaxed it, with its middle held. A reconstruction may have been missed, and no other thickness was tried."], "caution": "The crystal's structure or ground state is in some doubt; see the notes after the results.", "values": {"mean_surface_energy_J_per_m2": 1.42, "work_function_eV": [4.79, 1.89], "mean_tensile_surface_stress_averaged_over_directions_N_per_m": 0.8, "outer_atoms_move_out_from_slab_middle_A": [{"Cu": -0.41}, {"La": -0.24}]}, "structure": {"cell": {"a": 4.224, "c": 10.136}, "sites": [["La", "2a", 0, 0, 0], ["Cu", "4d", 0, 0.5, 0.25], ["Ge", "4e", 0, 0, 0.3743]], "relaxed_in": "r²SCAN", "starting_structure": "a calculated one from the Materials Project", "slab": {"atoms": 20, "thickness_A": 15.6, "surface_cell": {"a": 4.22, "b": 5.88, "gamma": 111.0}}}, "ground_state": {"method": "r²SCAN", "program": "dft", "energy_above_hull_meV_per_atom": 0, "magnetic_order": "none"}, "notes_on_the_results": {"notes": ["Another cut of this face gives 1.33 J/m².", "The remaining notes are on the crystal's structure and ground state.", "Learned potentials relaxed some other structures of this formula and put them higher, and DFT didn't calculate them, so one may still be lower."]}, "run_times": {"this_property": ["The learned potential PET-OMat, first guess at the structure, which DFT may not use (5 atoms): 10 s on 4 vCPUs (AMD EPYC).", "The learned potential PET-OMat, screening and relaxations of candidate slabs, 3 runs (at most 112 atoms): from 36 s (1 face) to 2.6 min (13 faces) on 16 vCPUs (AMD EPYC), summing to 4.0 min.", "r²SCAN relaxation in a fixed cell, 5 runs (cell with vacuum): from 15 s (15 atoms, 81 k-points, 5 steps) to 1.9 min (30 atoms, 45 k-points, 5 steps) on 16 vCPUs (AMD EPYC), summing to 5.0 min.", "r²SCAN single point (30 atoms, 91 k-points, cell with vacuum): 4 s on one H100 GPU.", "r²SCAN single point, 4 runs: from 11 s (5 atoms, 13×13×13 k-mesh) to 3.5 min (5 atoms, 2,275 k-points) on 4 vCPUs (AMD EPYC), summing to 4.8 min.", "r²SCAN single point, 5 runs: from 20 s (10 atoms, 1,183 k-points) to 63 s (20 atoms, 169 k-points, cell with vacuum) on 16 vCPUs (AMD EPYC), summing to 3.3 min.", "Together these used 3.6 vCPU-hours and 4 s of an H100.", "These runs were for 5 cuts of its faces together."]}}